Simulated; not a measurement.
{"formula": "Pd4Si", "space_group": "Cmmm", "property": "surface energy and work function", "of": {"face": "(1 1 0)", "termination": "Pd, with Pd at 0.78 Å and Si at 1.32 Å beneath it as cut"}, "method": {"name": "r²SCAN on a slab", "program": "dft", "known_error": "In our r²SCAN tests, work functions were 0.2 eV too low on average and up to 0.7 (37 faces of 16 crystals), and five elements' mean surface energies within 21% of measurement; compounds' are untested."}, "notes": ["The surface stress is rough: in our test on one face of a metal, it went from 0.8 to 1.9 N/m with the mesh and the thickness.", "The cut breaks 34.1 Pd–Pd (2.78 to 2.89 Å) and 9.8 Pd–Si (2.44 Å) bonds per nm², for the two new faces together.", "The slab is bare and stoichiometric. A learned potential (PET-OMat) chose its cut and starting positions, from which r²SCAN relaxed it. A reconstruction may have been missed, and no other thickness was tried."], "values": {"surface_energy_J_per_m2": 1.47, "work_function_eV": 4.57, "tensile_surface_stress_averaged_over_directions_N_per_m": 1.3, "outer_atoms_move_out_from_slab_middle_A": {"Pd": -0.12}}, "structure": {"cell": {"a": 3.986, "b": 9.819, "c": 3.871}, "sites": [["Pd", "4i", 0, 0.3569, 0], ["Pd", "4j", 0, 0.1452, 0.5], ["Si", "2a", 0, 0, 0]], "relaxed_in": "r²SCAN", "starting_structure": "a calculated one from the Alexandria database", "slab": {"atoms": 20, "thickness_A": 14.8, "surface_cell": {"a": 3.87, "b": 5.3, "gamma": 90.0}}}, "ground_state": {"method": "r²SCAN", "program": "dft", "energy_above_hull_meV_per_atom": 20, "magnetic_order": "none"}, "run_times": {"this_property": ["The learned potential PET-OMat, first guess at the structure, which DFT may not use (5 atoms): 15 s on 4 vCPUs (AMD EPYC).", "The learned potential PET-OMat, screening and relaxations of candidate slabs, 3 runs (at most 112 atoms): from 25 s (1 face) to 3.9 min (13 faces) on 16 vCPUs, summing to 5.0 min.", "r²SCAN relaxation in a fixed cell, 2 runs (cell with vacuum, 4 steps): 30 s (30 atoms, 49 k-points) and 43 s (40 atoms, 40 k-points) on 16 vCPUs (AMD EPYC).", "r²SCAN single point, 3 runs: from 19 s (10 atoms, 1,428 k-points) to 69 s (40 atoms, 84 k-points, cell with vacuum) on 16 vCPUs (AMD EPYC), summing to 2.0 min.", "r²SCAN single point, 5 runs: from 14 s (5 atoms, 3,332 k-points) to 76 s (20 atoms, 154 k-points, cell with vacuum) on 4 vCPUs, summing to 3.8 min.", "r²SCAN relaxation in a fixed cell (20 atoms, 100 k-points, cell with vacuum, 6 steps): 68 s on 4 vCPUs (Intel Xeon 6975P-C).", "r²SCAN relaxation in a fixed cell (20 atoms, 70 k-points, cell with vacuum, 3 steps): 3 s on one H100 GPU.", "Together these used 2.5 vCPU-hours and 3 s of an H100.", "These runs were for 4 cuts of its faces together."]}}